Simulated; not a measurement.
{"material": "amorphous Al₂SiO₅", "defect": "O vacancy", "method": "These results are calculated by density functional theory, in the hybrid HSE06 unless a key names another functional. The film is modelled by 6 periodic cells, with no surface, which were chosen from 8 for a low energy, a wide gap and few dangling bonds. First the learned potential PET-MAD-S 1.6 quenched them from the melt at about 70 K/ps, with springs to keep hot anions from pairing. r²SCAN then aged each by keeping whichever of over 100 local disturbances lowered it, and r²SCAN+rVV10 relaxed it to zero stress. Plain r²SCAN then relaxed its atoms once more. Each site is a random O atom of a cell. The film only relaxes about the defect, and isn't melted or annealed with it. The search can move the defect by a bond or more, and to another place at each charge. Our plane-wave PAW DFT code relaxed each charge at fixed volume and spin, first in r²SCAN (500 eV) from distorted starts and from the neighbouring charges' structures, and then in HSE06 (450 eV) from the best of those, at the k-point (¼, ¼, ¼), with Γ too for the band edges. Spin–orbit coupling and zero-point motion are left out. Charged cells have Kumagai and Oba's correction, and vertical levels that of Gake et al., both in our own code, with the film's dielectric constants from perturbation theory in r²SCAN, at Γ in one to three of its cells.", "known_error": "In our tests, mostly on vacancies, H and main-group guests in oxides and nitrides, a site's thermodynamic level in HSE06 moved by 0.05 eV in VASP at the same structures (root mean square), by 0.2 in a cell four times as large, and by 0.2 with 60% more starts, which moved a mean of six sites by 0.1. Most hardly moved, and a few by 1 eV or more. Those starts moved HSE06's vertical levels by 0.4 eV, and formation energies in both HSE06 and r²SCAN by 0.2, apart from two sites in Si₃N₄. Where we compared them, HSE06's gaps of such cells lay from about 1.5 eV under measured ones (SiO₂ and AlN) to about 1 over (Nb₂O₅), so whether a level near an edge is in a real film's gap isn't settled.", "check_against_measurements": "In HSE06, eleven vertical levels in amorphous oxides were 0.9 eV from measured absorption, photoemission and detrapping energies (root mean square), which misses our bar of 0.6, though an absorption also has the attraction that these leave out. The error in a change was 1.2 eV, against 2.1 for predicting none. HSE06's thermodynamic levels in two silicate glasses failed against redox potentials in melts: under 80% of pairs were in order, and changes were worse than predicting none. A melt compensates each charge and these cells don't, and the errors follow the defect's charge, by about 1 eV for each unit.", "warnings": ["Some of these results are doubtful; see the notes after them."], "definitions": "A level is the Fermi level at which two relaxed charges are equal in energy, whatever barrier lies between them. A vertical level keeps the atoms of its first charge, and has no attraction between electron and hole. Each method's edges are its own highest filled and lowest empty levels of the same cell with nothing added. They can be tail states, and they and the film's own traps can lie on the miscoordinated atoms that a fast quench leaves. U is the level at which a charge gains an electron less that at which it loses one. It is given only at sites where every carrier is on or beside the defect, so its mean needn't be the difference of the mean levels. A carrier counts as spread if under about half of it lies in a sphere of 15 atoms' volume. So small a cell can't hold a shallow, hydrogen-like state. A state with no unpaired electron is spin-restricted. Each method has its own state of each charge, which is the lowest that it found, except that one with a spread carrier has to be 0.7 eV lower to count, and one with a carrier trapped elsewhere 0.5 eV. Charges that weren't tried can be lower, as the film itself can trap further carriers. A bond is any contact within 0.45 Å of the covalent radii's sum that no third atom bridges at over 80°. Formation energies have the Fermi level at the method's own valence edge, and exchange atoms with O₂ molecules. They leave out what the glass itself gained, where undoing the defect shows a gain. That as first relaxed is of the vacancy where it was made, with no search. An atom's spin or share is that in its Voronoi cell.", "charges_tried": ["+2", "+1", "0", "−1", "−2"], "site": "3 of 6", "place_angstrom": [6.63, 1.58, 10.04], "bonds_of_the_O_that_was_there_in_r2scan": "Si at 1.57, Al at 1.71 Å", "the_host_cells_atoms_by_number_of_bonds_in_r2scan": {"Al": {"4": 16, "5": 12}, "O": {"2": 29, "3": 41}, "Si": {"4": 13, "5": 1}}, "structure_before_relaxing_made_from_the_r2scan_host": {"lattice_angstrom": [[10.836, -0.052, -0.068], [-0.042, 11.033, 0.379], [-0.039, 0.373, 11.604]], "positions_angstrom": {"Al1": [4.49, 10.91, 2.69], "Al2": [7.6, 1.71, 7.31], "Al3": [3.92, 1.87, 10.89], "Al4": [9.33, 0.58, 4.63], "Al5": [1.07, 10.72, 7.01], "Al6": [8.08, 1.33, 10.91], "Al7": [3.64, 9.95, 5.71], "Al8": [3.08, 2.95, 3.03], "Al9": [7.51, 7.66, 7.08], "Al10": [2.18, 7.51, 7.16], "Al11": [1.83, 11.22, 3.83], "Al12": [6.96, 8.62, 1.97], "Al13": [2.19, 4.21, 10.55], "Al14": [5.76, 9.87, 7.3], "Al15": [10.49, 7.97, 8.12], "Al16": [3.35, 7.99, 3.95], "Al17": [9.15, 9.67, 6.65], "Al18": [6.52, 4.99, 7.15], "Al19": [3.69, 4.76, 7.68], "Al20": [0.63, 6.58, 3.05], "Al21": [6.01, 3.89, 3.07], "Al22": [1.27, 1.67, 9.15], "Al23": [0.73, 4.82, 7.98], "Al24": [4.48, 9.98, 11.96], "Al25": [3.67, 1.08, 7.48], "Al26": [9.79, 9.84, 0.86], "Al27": [8.98, 8.54, 3.68], "Al28": [6.01, 0.95, 4.86], "O29": [10.24, 7.44, 3.68], "O30": [5.06, 4.54, 6.18], "O31": [5.78, 8.12, 7.89], "O32": [2.93, 9.26, 12.14], "O33": [4.68, 3.32, 11.36], "O34": [6.28, 11.39, 8.22], "O35": [3.66, 9.77, 3.82], "O36": [5.32, 7.27, 10.34], "O37": [10.09, 2.98, 1.81], "O38": [1.07, 9.0, 7.48], "O39": [0.77, 4.08, 6.37], "O40": [5.44, 10.29, 5.57], "O41": [0.46, 4.22, 11.29], "O42": [1.55, 10.29, 2.42], "O43": [3.02, 5.22, 11.67], "O44": [6.98, 7.52, 0.69], "O45": [7.69, 6.14, 8.09], "O46": [8.68, 1.22, 3.03], "O47": [7.25, 7.9, 3.64], "O48": [4.18, 0.28, 0.52], "O49": [7.74, 1.16, 5.55], "O50": [2.31, 2.41, 10.42], "O51": [10.23, 0.45, 0.96], "O52": [0.27, 0.42, 9.72], "O53": [9.72, 9.72, 8.47], "O54": [9.01, 9.88, 4.8], "O55": [10.26, 11.16, 6.45], "O56": [3.3, 7.43, 8.5], "O57": [2.97, 8.24, 5.68], "O58": [4.37, 3.88, 2.26], "O59": [5.69, 5.25, 0.71], "O60": [5.45, 10.11, 10.52], "O61": [1.9, 0.93, 7.68], "O62": [3.3, 1.22, 3.03], "O63": [0.28, 3.15, 8.94], "O64": [5.45, 9.47, 1.87], "O65": [0.24, 5.54, 1.71], "O66": [1.48, 5.52, 4.14], "O67": [8.82, 10.72, 10.93], "O68": [1.76, 3.27, 1.99], "O69": [2.75, 5.69, 6.45], "O70": [9.67, 4.9, 9.25], "O71": [4.7, 1.49, 6.03], "O72": [7.65, 5.92, 10.69], "O73": [6.75, 6.55, 5.87], "O74": [0.23, 9.13, 12.43], "O75": [4.26, 1.16, 9.24], "O76": [7.45, 0.59, 0.84], "O77": [3.0, 3.52, 4.79], "O78": [11.04, 1.0, 3.51], "O79": [6.07, 0.63, 3.05], "O80": [3.57, 3.02, 7.27], "O81": [3.94, 10.32, 7.51], "O82": [6.73, 5.32, 3.59], "O83": [9.31, 7.89, 6.76], "O84": [5.51, 2.81, 4.39], "O85": [8.62, 9.25, 2.06], "O86": [2.08, 10.88, 5.56], "O87": [7.45, 9.45, 6.97], "O88": [6.99, 2.94, 2.04], "O89": [8.87, 1.14, 8.38], "O90": [9.55, 7.43, 9.52], "O91": [2.03, 7.73, 2.71], "O92": [0.68, 6.58, 7.8], "O93": [9.08, 2.73, 10.78], "O94": [2.31, 4.74, 8.9], "O95": [7.19, 3.38, 7.35], "O96": [5.13, 5.57, 8.38], "O97": [4.78, 7.05, 3.93], "Si98": [5.76, 0.45, 9.37], "Si99": [4.46, 3.11, 5.73], "Si100": [4.83, 7.16, 8.81], "Si101": [6.31, 6.68, 4.28], "Si102": [10.15, 1.42, 2.19], "Si103": [8.62, 6.16, 9.44], "Si104": [10.14, 3.61, 10.1], "Si105": [9.62, 10.96, 9.47], "Si106": [6.41, 6.71, 11.4], "Si107": [1.71, 8.96, 1.54], "Si108": [1.9, 4.72, 5.42], "Si109": [0.46, 4.01, 1.42], "Si110": [4.44, 4.26, 0.63], "Si111": [7.24, 1.39, 2.17]}}, "gap_in_hse06_ev": 5.9, "gap_in_r2scan_ev": 4.75, "levels": [{"charges": "+2/+1", "above_valence_edge_in_hse06_ev": 4.03, "below_conduction_edge_in_hse06_ev": 1.87, "above_valence_edge_in_r2scan_ev": 2.98}, {"charges": "+1/0", "above_valence_edge_in_hse06_ev": 1.85, "below_conduction_edge_in_hse06_ev": 4.06, "above_valence_edge_in_r2scan_ev": 1.02}, {"charges": "0/−1", "above_valence_edge_in_hse06_ev": 6.17, "below_conduction_edge_in_hse06_ev": -0.26, "above_valence_edge_in_r2scan_ev": 5.22, "notes_on_hse06": ["Here it lies above the conduction edge, so charge −1 is at best metastable."]}, {"charges": "−1/−2", "above_valence_edge_in_hse06_ev": 4.61, "below_conduction_edge_in_hse06_ev": 1.29, "above_valence_edge_in_r2scan_ev": 3.81}, {"charges": "+2/0", "above_valence_edge_in_hse06_ev": 2.94, "below_conduction_edge_in_hse06_ev": 2.96, "above_valence_edge_in_r2scan_ev": 2.0}, {"charges": "0/−2", "above_valence_edge_in_hse06_ev": 5.39, "below_conduction_edge_in_hse06_ev": 0.52, "above_valence_edge_in_r2scan_ev": 4.51}], "vertical_levels": [{"from_charge": "+1", "to_charge": "+2", "above_valence_edge_in_hse06_ev": -0.21, "below_conduction_edge_in_hse06_ev": 6.11, "notes_on_hse06": ["Here it lies within the valence band."]}, {"from_charge": "+1", "to_charge": "0", "above_valence_edge_in_hse06_ev": 4.61, "below_conduction_edge_in_hse06_ev": 1.29}, {"from_charge": "0", "to_charge": "+1", "above_valence_edge_in_hse06_ev": -0.12, "below_conduction_edge_in_hse06_ev": 6.02, "notes_on_hse06": ["Here it lies within the valence band."]}, {"from_charge": "−1", "to_charge": "0", "above_valence_edge_in_hse06_ev": 2.23, "below_conduction_edge_in_hse06_ev": 3.67}, {"from_charge": "−1", "to_charge": "−2", "above_valence_edge_in_hse06_ev": 6.15, "below_conduction_edge_in_hse06_ev": -0.25, "notes_on_hse06": ["Here it lies within the conduction band."]}, {"from_charge": "−2", "to_charge": "−1", "above_valence_edge_in_hse06_ev": 3.29, "below_conduction_edge_in_hse06_ev": 2.61}], "u_by_charge_in_hse06_ev": {"+1": -2.19, "0": 4.32, "−1": -1.56}, "neutral_formation_energy_as_first_relaxed_in_hse06_ev": 4.73, "neutral_formation_energy_as_first_relaxed_in_r2scan_ev": 4.93, "states_in_hse06": [{"charge": "+2", "unpaired_electrons": 0, "lowest_of_the_charges_tried_at_fermi_levels": "below 2.94 eV", "formation_energy_in_hse06_ev": -1.15, "formation_energy_in_r2scan_ev": 0.93, "correction_included_in_hse06_ev": 0.67, "unpaired_electrons_tried_in_either_method": [0], "starts": {"HSE06": 1, "r²SCAN": 9}, "largest_force_ev_per_angstrom": 0.016, "relaxed_positions_of_atoms_that_moved_over_0.15_angstrom": {"Al6": [8.61, 1.26, 11.28], "Al7": [3.58, 9.9, 5.45], "Al14": [5.92, 9.87, 7.25], "Al25": [3.69, 1.36, 7.58], "Al26": [9.78, 9.65, 0.82], "O33": [4.83, 3.26, 11.44], "O34": [6.52, 11.31, 8.39], "O40": [5.25, 10.38, 5.69], "O51": [10.01, 0.45, 0.86], "O71": [4.77, 1.58, 6.17], "O75": [4.49, 1.38, 9.29], "O76": [7.27, 0.78, 0.68], "O81": [4.28, 10.49, 8.12], "O87": [7.5, 9.42, 6.73], "O93": [9.01, 2.79, 10.66], "Si98": [5.28, -0.02, 8.98]}}, {"charge": "+1", "unpaired_electrons": 1, "carriers": "on or beside the defect", "formation_energy_in_hse06_ev": 2.89, "formation_energy_in_r2scan_ev": 3.91, "correction_included_in_hse06_ev": 0.19, "atoms_with_most_spin": [{"atom": "Si98", "spin": 0.6, "from_where_the_vacancy_was_made_angstrom": 1.5, "bonds": "O at 1.59, O at 1.63, O at 1.68 Å"}], "unpaired_electrons_tried_in_either_method": [1], "starts": {"HSE06": 1, "r²SCAN": 16}, "largest_force_ev_per_angstrom": 0.026, "relaxed_positions_of_atoms_that_moved_over_0.15_angstrom": {"Al6": [8.58, 1.22, 11.24], "Al26": [9.79, 9.63, 0.83], "O51": [10.0, 0.41, 0.84], "O71": [4.82, 1.52, 6.13], "O75": [4.45, 1.24, 9.31], "O76": [7.28, 0.76, 0.69], "Si98": [5.9, 0.42, 9.47]}}, {"charge": "0", "unpaired_electrons": 0, "carriers": "on or beside the defect", "lowest_of_the_charges_tried_at_fermi_levels": "above 2.94 eV and below 5.39 eV", "formation_energy_in_hse06_ev": 4.73, "formation_energy_in_r2scan_ev": 4.93, "shortest_new_or_shortened_unbridged_contacts_between_the_films_cations": ["Al6–Si98 at 2.43 Å"], "unpaired_electrons_tried_in_either_method": [0, 2], "starts": {"HSE06": 1, "r²SCAN": 22}, "largest_force_ev_per_angstrom": 0.04, "relaxed_positions_of_atoms_that_moved_over_0.15_angstrom": {"Al6": [7.9, 1.28, 10.71], "O75": [4.47, 1.29, 9.28], "O76": [7.37, 0.7, 0.72], "O93": [8.93, 2.71, 10.67], "Si98": [5.96, 0.48, 9.49]}}, {"charge": "−1", "unpaired_electrons": 1, "carriers": "on or beside the defect", "formation_energy_in_hse06_ev": 10.9, "formation_energy_in_r2scan_ev": 10.15, "correction_included_in_hse06_ev": 0.26, "shortest_new_or_shortened_unbridged_contacts_between_the_films_cations": ["Al6–Si98 at 2.52 Å", "Al14–Si98 at 2.71 Å"], "atoms_with_most_spin": [{"atom": "Si98", "spin": 0.42, "from_where_the_vacancy_was_made_angstrom": 1.7, "bonds": "O at 1.61, O at 1.72, Al at 2.52, Al at 2.71 Å"}, {"atom": "Al14", "spin": 0.15, "from_where_the_vacancy_was_made_angstrom": 4.1, "bonds": "O at 1.77, O at 1.84, O at 1.85, O at 1.95, O at 1.98, Si at 2.71 Å"}, {"atom": "Al6", "spin": 0.12, "from_where_the_vacancy_was_made_angstrom": 1.4, "bonds": "O at 1.74, O at 1.79, O at 1.88, Si at 2.52 Å"}], "other_minima": [{"uncorrected_energy_over_this_in_hse06_ev": -0.18, "unpaired_electrons": 1, "carriers": "some trapped elsewhere in the film"}], "unpaired_electrons_tried_in_either_method": [1], "starts": {"HSE06": 2, "r²SCAN": 21}, "largest_force_ev_per_angstrom": 0.02, "relaxed_positions_of_atoms_that_moved_over_0.15_angstrom": {"Al2": [7.65, 1.87, 7.1], "Al6": [7.84, 1.23, 10.63], "Al14": [5.82, 10.05, 7.37], "Al24": [4.33, 9.91, 12.13], "Al25": [3.92, 1.09, 7.45], "Al28": [6.02, 0.95, 5.03], "O32": [2.8, 9.17, 12.25], "O33": [4.88, 3.12, 11.4], "O34": [6.05, 12.02, 7.43], "O42": [1.41, 10.22, 2.52], "O43": [3.12, 4.97, 11.64], "O46": [8.68, 1.07, 2.88], "O49": [7.95, 1.27, 5.39], "O52": [0.21, 0.52, 9.6], "O58": [4.44, 3.74, 2.28], "O60": [5.31, 9.9, 10.75], "O61": [2.05, 0.93, 7.68], "O71": [4.17, 1.41, 5.62], "O75": [4.49, 1.07, 9.29], "O76": [7.29, 0.75, 0.66], "O80": [3.8, 2.98, 7.33], "O84": [5.67, 2.8, 4.56], "O87": [7.5, 9.58, 7.07], "O89": [8.67, 1.1, 8.37], "O93": [8.93, 2.64, 10.59], "O95": [7.4, 3.57, 7.24], "Si98": [5.9, 0.1, 9.48], "Si107": [1.58, 8.9, 1.63], "Si110": [4.55, 4.06, 0.62]}}, {"charge": "−2", "unpaired_electrons": 0, "carriers": "on or beside the defect", "lowest_of_the_charges_tried_at_fermi_levels": "above 5.39 eV", "formation_energy_in_hse06_ev": 15.51, "formation_energy_in_r2scan_ev": 13.96, "correction_included_in_hse06_ev": 0.99, "O_atoms_that_moved_over_1.2_angstrom_and_may_have_moved_the_defect": 1, "shortest_new_or_shortened_unbridged_contacts_between_the_films_cations": ["Al14–Si98 at 2.44 Å", "Al6–Si98 at 2.52 Å"], "unpaired_electrons_tried_in_either_method": [0], "starts": {"HSE06": 1, "r²SCAN": 31}, "largest_force_ev_per_angstrom": 0.042, "relaxed_positions_of_atoms_that_moved_over_0.15_angstrom": {"Al2": [7.66, 1.93, 7.07], "Al3": [4.05, 1.72, 10.83], "Al6": [7.71, 1.24, 10.61], "Al14": [5.82, 10.06, 7.5], "Al24": [4.33, 9.94, 12.14], "Al25": [3.9, 1.09, 7.46], "Al28": [6.01, 0.97, 5.07], "O29": [10.09, 7.4, 3.6], "O32": [2.79, 9.2, 12.26], "O33": [4.89, 3.12, 11.37], "O34": [6.0, 12.25, 7.32], "O42": [1.41, 10.23, 2.53], "O43": [3.11, 4.96, 11.63], "O46": [8.69, 1.08, 2.89], "O49": [7.97, 1.29, 5.38], "O52": [0.19, 0.51, 9.62], "O58": [4.43, 3.74, 2.26], "O60": [5.33, 9.89, 10.8], "O66": [1.33, 5.51, 4.2], "O71": [4.07, 1.4, 5.6], "O75": [4.46, 1.03, 9.26], "O76": [7.3, 0.74, 0.7], "O80": [3.74, 2.98, 7.33], "O84": [5.61, 2.79, 4.54], "O89": [8.69, 1.11, 8.29], "O93": [8.9, 2.64, 10.57], "O95": [7.51, 3.64, 7.21], "Si98": [5.91, -0.01, 9.37], "Si107": [1.57, 8.92, 1.64], "Si110": [4.55, 4.05, 0.6]}}], "notes_on_the_results": {"warnings": ["HSE06 often shares a hole between two O in silica, as at five of our six sites of Al there, where spin resonance finds it on one."]}}